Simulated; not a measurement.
{"formula": "SrSnV2O8", "space_group": "C2/c", "property": "point defect", "of": {"defect": "Sn vacancy"}, "method": {"name": "r²SCAN supercell at one k-point, searched from several starting structures in PBEsol, corrected for its size, and set against HSE06's band edges", "program": "VASP 6.6.1, with our DFT code for the band edges and the permittivity, and pydefect 0.10.1 for the correction"}, "notes": ["Charges from +4 to −4 were calculated, in a supercell of 96 atoms whose images lie 10.3 Å apart. There, at one mean-value k-point, away from Γ, VASP relaxed 73 defect structures with PBEsol, and then, with r²SCAN, the best at each charge that the defect held. A relaxation stops, often at its first step in the second functional, once it is predicted to gain under 4 meV more in the first or 8 meV in the second, and that gain is counted. One that runs out of steps may have up to 50 meV left. The size correction (after Kumagai and Oba) uses a static permittivity of 7.3 to 10.4 by axis.", "At a charge of −2 or above, the vacancy's holes can bond the anions around it in many ways. So further starting structures brought those anions together, or moved one towards the empty site. The most promising new structures, if any, were also relaxed in r²SCAN, and count where it finds them clearly lower. A still lower one isn't ruled out.", "The remaining notes are on the crystal's structure and ground state.", "In our tests on thirteen oxides of pentavalent V, the gap in r²SCAN was from 13% narrower than the measured one to 30% wider, and more often wider."], "caution": "Some of these results are doubtful; see the notes after them.", "structure": {"cell": {"a": 16.718, "b": 5.669, "c": 8.583, "beta": 118.91}, "sites": [["Sr", "4e", 0, 0.6724, 0.25], ["Sn", "4c", 0.25, 0.25, 0], ["V", "8f", 0.1404, 0.2327, 0.2611], ["O", "8f", 0.0396, 0.2804, 0.087], ["O", "8f", 0.1375, 0.0408, 0.8557], ["O", "8f", 0.1589, 0.4722, 0.4033], ["O", "8f", 0.2254, 0.2254, 0.2083]], "relaxed_in": "r²SCAN", "starting_structure": "a guess, made by putting other elements into another crystal's structure, and relaxing or resizing it with learned potentials"}, "values": {"host_band_gap_eV": 4.86, "stable_charges": [3, 2, 1, 0, -1, -2, -4], "further_charges_may_be_stable": true, "transition_levels": [{"charges": "+3/+2", "above_valence_band_eV": 0.32, "below_conduction_band_eV": 4.54}, {"charges": "+2/+1", "above_valence_band_eV": 0.73, "below_conduction_band_eV": 4.12}, {"charges": "+1/0", "above_valence_band_eV": 1.41, "below_conduction_band_eV": 3.44}, {"charges": "0/-1", "above_valence_band_eV": 1.91, "below_conduction_band_eV": 2.94}, {"charges": "-1/-2", "above_valence_band_eV": 2.88, "below_conduction_band_eV": 1.98}, {"charges": "-2/-4", "above_valence_band_eV": 3.24, "below_conduction_band_eV": 1.62}], "formation_energy_with_fermi_level_at_valence_band_top_eV": {"+3": 4.02, "+2": 4.34, "+1": 5.07, "0": 6.48, "-1": 8.39, "-2": 11.27, "-4": 17.74}, "formation_energy_with_fermi_level_in_mid_gap_eV": 5.97, "growth_for_these_energies": {"favours_the_defect": "most", "chemical_potentials_from_elements_at_0_K_eV": {"Sn": -3.54}, "in_equilibrium_with": ["O₂ gas at 1000 K and 1 bar", "solid SrV₂O₆ from the Materials Project"]}, "opposite_growth": {"chemical_potentials_from_elements_at_0_K_eV": {"Sn": -2.03}, "in_equilibrium_with": ["solid SnO₂ from the Materials Project", "solid Sr₂V₃O₉ from the Materials Project", "solid SrV₄O₁₀ from the Materials Project"], "adds_to_formation_energy_eV": 1.5}, "unpaired_electrons": {"+3": 1, "+2": 0, "+1": 1, "0": 0, "-1": 1, "-2": 0, "-4": 0}, "capture_of_a_carrier": {"charge_before": -2, "captures": "hole", "zero_phonon_line_eV": 2.88, "relaxation_energy_eV": 1.13, "mean_phonon_energy_meV": 54, "huang_rhys_factor": 21.2, "classical_barrier_to_nonradiative_capture_eV": 0.67, "emission_peak_if_radiative_eV": 1.74, "emission_width_at_300_K_eV": 0.66}}, "ground_state": {"method": "r²SCAN", "program": "our DFT code", "energy_above_hull_meV_per_atom": 0, "magnetic_order": "none"}, "notes_on_the_results": {"notes": ["Aligned by the mean electrostatic potential, HSE06's valence-band top lies 0.72 eV below r²SCAN's, and its conduction-band bottom 0.49 eV above r²SCAN's, whose gap is 3.65 eV with the supercell's settings. These values leave out spin–orbit coupling, which hardly changes the ground state's gap. Unless it is said below, a deep level stays put while those edges move, so its depth changes by that edge's shift.", "The level (−2/−4) takes more than one electron at once (negative U), and there the charge −3 lies 0.14 eV higher with its hole self-trapped (and its self-interaction taken out).", "At a charge of −4, its 6 nearest O (at first 2.02 to 2.07 Å away) move by up to 0.4 Å outwards. At a charge of −2, one O atom nearby moves 2.6 Å, into the empty site, and then has 1 O at 1.50 Å, while one other O atom moves 1.9 Å towards the site. At a charge of −1, with one unpaired electron and 89% of the atoms' spin on two O, one O atom nearby moves 2.5 Å, and then has 1 O at 1.36 Å, while one other O atom moves 2.0 Å towards the site. At a charge of 0, one O atom nearby moves 2.5 Å, into the empty site, and then has 2 O at 1.45 Å, while one other O atom moves 1.9 Å towards the site. At a charge of +1, with one unpaired electron and 63% of the atoms' spin on three O, one O atom nearby moves 2.3 Å, into the empty site, and then has 2 O at 1.37 to 1.44 Å, while one other O atom moves 2.3 Å towards the site.", "At a charge of −2 the defect can capture a hole from the valence-band top, which frees 2.88 eV. The atoms then move, by 4.7 amu^½ Å in mass-weighted distance, and give 1.13 eV to phonons, so the emission peaks at 1.74 eV. Of that relaxation, 0.30 eV is the correction for the cell's size, mostly for the ions' polarisation beyond it. The motion and its forces are only those within the cell. By the forces that set off that motion, the phonons' mean energy is 54 meV, and so the Huang–Rhys factor is 21. That makes the band 0.58 eV wide at half its height in the cold, and 0.66 eV at 300 K. The two states' parabolas cross 0.67 eV up, which is the classical barrier to capture without light. Any error in HSE06's gap passes into these energies. Stiff modes rule the phonons' mean energy, so the Huang–Rhys factor is a lower bound. The hole is taken from its band's edge, though by this method it first traps itself in this crystal, by 0.51 eV, which would lower the zero-phonon line by as much. In our tests in GaN, this method's emission peaks were 0.15 to 0.9 eV too low.", "With the Fermi level at the valence-band top, V on Sn's site and a distant vacancy of V together cost 3.5 eV less, so there this vacancy may turn into such a pair.", "With the Fermi level at the valence-band top, the formation energy is 14.64 eV at a charge of −3. By these runs that charge is never stable.", "O₂ is taken as no richer than at 1000 K and 1 bar, and all else is at 0 K. With the Fermi level less than 0.42 eV below the conduction-band bottom its energy is below zero, so it would form until it had pushed the Fermi level back.", "The size correction reaches 3.8 eV, so the energy at a charge of −4 is less sure. The level (+3/+2) lies inside r²SCAN's own valence band, and would leave the gap if it moved with that edge to HSE06's. By this method, the last hole at a charge of +3 is bound hardly more deeply, if at all, than one that traps itself in the perfect crystal, which gains 0.51 eV with its self-interaction avoided. So it may belong or pass to the host, and that charge may not be stable. Its structure at a charge of +3 and +2 isn't described here, and may differ by bonds that are broken or made. Only the nearest neighbours are listed, so longer bonds may be left out. In such a compound of V, HSE06's gap may be too wide as well as too narrow, and the levels' depths err with it. The edges' error also passes into the formation energies of charged states, and of those with a shallow or localised carrier."], "on_the_method": {"known_error": "This sort of defect wasn't checked systematically, but donors' levels deeper than 0.1 eV were 0.4 eV from measured ones on average, and anion vacancies' 0.6 eV; formation energies were 0.5 eV off for Schottky and Frenkel pairs, nearly all in halides, and a like calculation of neutral oxygen vacancies was 0.8 eV off."}}, "run_times": {"this_property": ["Our DFT code, HSE06 single point with band energies (24 atoms, 16 k-points, bands at 2 k-points): 61 s on 16 vCPUs (Intel Xeon).", "Our DFT code, r²SCAN single point with band energies (24 atoms, 60 k-points, bands at 4 k-points): 9 s on 16 vCPUs (Intel Xeon).", "Our DFT code, r²SCAN DFPT Γ-point phonons, permittivity and Born charges with their ground state (24 atoms, 24 k-points, further k-points of its own for the field's response): 54 s on 16 vCPUs (Intel Xeon).", "pydefect, finite-size charge corrections, 81 runs: 1 to 4 s each on 4 vCPUs, summing to 2.9 min.", "Its runs, timed or not, include those on the perfect crystal, and any on an element, but not those behind its hull of competing phases."]}}